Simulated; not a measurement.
{"formula": "Sr2Bi", "space_group": "I4/mmm", "property": "plasma frequency and Fermi velocity", "method": {"name": "r²SCAN+rVV10", "program": "The DFT code and BoltzTraP2 26.3.1", "known_error": "In our tests on 28 metals, its plasma frequencies missed the measured ones by 13% in the median and were mostly too high, most of all in the magnets Fe and FeSn, at 1.7 and 2.6 times the measured."}, "notes": ["BoltzTraP2 interpolated the bands from 1470 irreducible k-points. The sums over the Fermi surface are at 300 K, without spin–orbit coupling. The plasma frequency is Drude's, unscreened. All electrons are taken to have one mean free path λ, which isn't calculated. Correlations that make electrons heavier are left out."], "caution": "Some of these results are doubtful; see the notes after them.", "values": {"plasma_frequency_eV": 0.96, "rms_fermi_velocity_1e5_m_per_s": 2.2, "resistivity_times_mean_free_path_1e-16_ohm_m2": 128, "lowest_plasma_frequency_eV": 0.42, "highest_plasma_frequency_eV": 1.14, "resistivity_times_mean_free_path_along_best_axis_1e-16_ohm_m2": 94.1, "resistivity_times_mean_free_path_along_worst_axis_1e-16_ohm_m2": 457}, "structure": {"cell": {"a": 5.083, "c": 17.988}, "sites": [["Sr", "4c", 0, 0.5, 0], ["Sr", "4e", 0, 0, 0.1771], ["Bi", "4e", 0, 0, 0.3646]], "relaxed_in": "r²SCAN+rVV10", "starting_structure": "a calculated one from the Materials Project"}, "ground_state": {"method": "r²SCAN+rVV10", "program": "dft", "energy_above_hull_meV_per_atom": 25, "magnetic_order": "none"}, "notes_on_the_results": {"notes": ["The plasma frequency is 1.14 eV in the ab plane and 0.42 along c, with a root mean square of 0.96.", "The resistivity times λ is 94.1 × 10⁻¹⁶ Ω m² in the ab plane and 457 along c, with a harmonic mean of 128.", "A check of the slopes at some points suggests that the interpolation makes the plasma frequency about 4% too low.", "In this method it has few carriers, whose number rests on a slight overlap of the bands, so these figures are only rough."]}, "run_times": {"this_property": ["r²SCAN+rVV10 single point with band energies (6 atoms, 243 k-points, bands at 46 k-points): 11 s on 4 vCPUs (AMD EPYC).", "r²SCAN+rVV10 single point with band energies, 8 runs (6 atoms, 243 k-points): from 6 s (bands at 100 k-points) to 40 s (bands at 1,470 k-points) on 16 vCPUs, summing to 2.0 min.", "BoltzTraP2, band interpolation and Boltzmann transport, 5 runs (6 atoms): from 2 s (3 bands, 46 irreducible k-points) to 17 s (3 bands, 1,470 irreducible k-points) on 4 vCPUs (AMD EPYC), summing to 29 s.", "Together these used 35 vCPU-minutes."]}}